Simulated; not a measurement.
{"formula": "Sr2Pd6BiP", "space_group": "Pmmn", "property": "electric field gradients and quadrupole couplings", "method": {"name": "r²SCAN", "program": "dft", "known_error": "In our tests on 74 crystals, 83 quadrupole couplings of various elements lay typically 10% from the measured ones, and within 25% four times in five, though small ones can be far off."}, "notes": ["The gradients are for atoms at rest. Vzz is the tensor's principal value of largest size. A coupling is the size of eQVzz/h, for the isotope's tabulated quadrupole moment Q (Stone, IAEA, INDC(NDS)-0833, 2021, and for Bi arXiv:2503.19488). A site's number counts its element's sites in the structure's order. The gradients are calculated with harder PAW data than usual, which can change the gradients at elements other than Bi by about a tenth.", "Spin–orbit coupling is left out, which can move the gradients at and beside Bi. In our tests it moved some heavy elements' by next to nothing, and Bi's in Bi₂Se₃ by over half."], "caution": "Some of these results are doubtful; see the notes after them.", "structure": {"origin_choice": 2, "cell": {"a": 5.73, "b": 8.931, "c": 8.349}, "sites": [["Sr", "4e", 0.25, 0.5093, 0.229], ["Pd", "4e", 0.25, 0.5061, 0.608], ["Pd", "4f", 0.0046, 0.25, 0.5003], ["Pd", "4f", 0.5138, 0.25, 0.0555], ["Bi", "2a", 0.25, 0.25, 0.7905], ["P", "2b", 0.25, 0.75, 0.7187]], "relaxed_in": "r²SCAN", "starting_structure": "a calculated one from the Alexandria database"}, "values": {"sites": {"Sr": {"Vzz_1e21_V_per_m2": 1.22, "asymmetry": 0.06, "isotope": "87Sr", "quadrupole_coupling_size_MHz": 9.03, "highest_NQR_line_MHz": 1.5}, "Pd1": {"Vzz_1e21_V_per_m2": null}, "Pd2": {"Vzz_1e21_V_per_m2": null}, "Pd3": {"Vzz_1e21_V_per_m2": null}, "Bi": {"Vzz_1e21_V_per_m2": 31.5, "asymmetry": 0.87, "Vzz_axis": "along b", "isotope": "209Bi", "quadrupole_coupling_size_MHz": 321, "highest_NQR_line_MHz": 50.1}, "P": {"Vzz_1e21_V_per_m2": -2.62, "asymmetry": 0.94}}}, "ground_state": {"method": "r²SCAN", "program": "dft", "energy_above_hull_meV_per_atom": 37, "magnetic_order": "none"}, "notes_on_the_results": {"notes": ["In 10²¹ V/m², Vzz comes out as −9.0 (asymmetry 0.69) at Pd1, +4.46 (asymmetry 0.43) at Pd2 and −10.2 (asymmetry 0.88) at Pd3. That isn't given as a value, since it's what is left of large parts that cancel, on which our codes have disagreed.", "By Löwdin's projections, Bi's p orbital along the axis of Vzz holds 1.11 electrons, and the two across it 1.24 each on average. These counts move charge from anions to cations, so they compare only between sites with like neighbours, and to about 0.03 electron. In our tests an imbalance of under 0.2 electron followed the gradient poorly.", "At Sr and P, a coarser mesh of k-points may change the gradient by up to a quarter, or by 0.04 × 10²¹ V/m² where it is small.", "Where the asymmetry is near 1, Vzz's sign and axis say little."]}, "run_times": {"this_property": ["r²SCAN single point with electric field gradients, 2 runs (20 atoms, 800 eV cutoff): 79 s (210 k-points) and 2.5 min (480 k-points) on 16 vCPUs (Intel Xeon).", "r²SCAN single point (20 atoms, 210 k-points): 51 s on 16 vCPUs (Intel Xeon).", "Together these used 74 vCPU-minutes."]}}